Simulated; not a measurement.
{"formula": "Sr2DyMoO6", "space_group": "P2_1/c", "property": "orbital make-up of the electronic states", "method": {"name": "r²SCAN+U (U = 2.7 eV on Mo), with Löwdin's projections of the states", "program": "our DFT code", "known_error": "In our tests on eleven compounds of Cr to Ni, VASP's U, which acts on other orbitals than our DFT code's, gave the d states 1 to 9 points more of the valence edge, in one made the lowest empty state another band's, and moved the d states' centre up by up to 0.4 eV and the anion's p down by up to 0.6 in the five where those were compared, while another choice of orbitals often changes a share by 10 to 60% of itself."}, "notes": ["Our DFT code projects the states on free atoms' orbitals, made orthogonal by Löwdin's method, and our own script averages over energy, so counts and shares are approximate.", "A shell's centre is the mean energy of the middle 80% of its filled states, over all its element's atoms, and its marks are the means around their 10% and 90% points. Its count includes its share of the bonds, so a formally empty shell has one too.", "What a shell has below the lowest energy that is counted, as in the 2s bands of N, O and F, is left out, so its count can be short.", "Energies are from the valence-band top, and states are counted down to −12 eV. A shell may have gaps between its marks, so its centre is a mean and needn't be a level. Weight in a distant band can pull a mark far out, and the centre too.", "The U lowers the filled states of the shell that it acts on and raises the empty ones, so these figures depend on its size.", "The shares of the highest filled and the lowest empty state are means over any states that are degenerate with them. Those within 0.3 eV can differ, since a flatter band nearby can outweigh that state.", "The rest of the states lies in shells that aren't named, such as most elements' outer s, or in no orbital, as between the atoms. Most metals' empty p shells aren't projected on, so their neighbours' counts and shares take in part of that weight.", "The empty d shell of Sr is projected on for the shares, and not for the counts.", "The d shells of Sr and Dy are wide enough to take in part of the neighbours' states, so their weight in the filled states can be too high.", "The remaining notes are on the crystal's structure and ground state.", "Dy is calculated as trivalent, with its 4f electrons held in the core, so their moment and levels are left out. Its PAW file is pslibrary's, regenerated with an added f projector that was set by agreement with VASP.", "The gap in r²SCAN+U may be too narrow, but a U on Mo or W can also open a gap in a crystal that is really a metal.", "r²SCAN+U can choose the wrong magnetic order, or give one to a crystal that really has none.", "A U can give moments to a compound with one d electron that really has none, as it does the metal SrVO₃, and VO₂, whose ions really pair."], "caution": "The crystal's structure or ground state is in some doubt; see the notes after the results.", "values": {"filled_shells": {"Dy 5d": {"electrons_per_atom": 1.3, "centre_eV": -4.06, "lower_mark_eV": -5.8, "upper_mark_eV": -2.4}, "Mo 4d": {"electrons_per_atom": 3.5, "centre_eV": -4.98, "lower_mark_eV": -6.0, "upper_mark_eV": -1.0}, "O 2p": {"electrons_per_atom": 5.0, "centre_eV": -3.5, "lower_mark_eV": -5.5, "upper_mark_eV": -2.1}}, "shares_within_0.3_eV_of_the_valence_band_top_percent": {"Mo 4d": 47, "O 2p": 43, "Sr 4d": 3, "Dy 5d": 3, "the rest": 4}, "shares_within_0.3_eV_of_the_conduction_band_bottom_percent": {"Mo 4d": 67, "O 2p": 16, "Dy 5d": 11, "Sr 4d": 3, "the rest": 3}, "shares_of_the_highest_filled_state_percent": {"O 2p": 47, "Mo 4d": 46, "Sr 4d": 3, "the rest": 5}, "shares_of_the_lowest_empty_state_percent": {"Mo 4d": 70, "Dy 5d": 13, "O 2p": 10, "Sr 4d": 4, "the rest": 2}, "other_spins_edge_below_the_valence_band_top_eV": 1.85, "other_spins_edge_above_the_conduction_band_bottom_eV": 0.54, "top_and_bottom_have_opposite_spins": false}, "structure": {"cell": {"a": 5.77, "b": 5.832, "c": 10.037, "beta": 124.49}, "sites": [["Sr", "4e", 0.2569, 0.0379, 0.7521], ["Dy", "2a", 0, 0, 0], ["Mo", "2d", 0.5, 0, 0.5], ["O", "4e", 0.189, 0.0207, 0.2638], ["O", "4e", 0.2641, 0.6876, 0.0349], ["O", "4e", 0.3485, 0.2192, 0.0415]], "relaxed_in": "r²SCAN+U (U = 2.7 eV on Mo)", "starting_structure": "a calculated one from the Materials Project"}, "ground_state": {"method": "r²SCAN+U", "program": "our DFT code", "energy_above_hull_meV_per_atom": 0, "magnetic_order_without_4f_moments": "ferromagnetic"}, "notes_on_the_results": {"notes": ["The remaining notes are on the crystal's structure and ground state.", "The electrons with a U may settle in several states, and this is the lowest that a search found in this cell."]}, "run_times": {"this_property": ["Our DFT code, r²SCAN+U single point with density of states, 2 runs (20 atoms, 100 k-points, 700-point k-mesh for the density of states, spin-polarised): 94 s to 2.0 min each on 16 vCPUs (AMD EPYC).", "Of these, the runs added for the analysis of the shells (methods run: r²SCAN+U) used 32 vCPU-minutes.", "Of these, the runs added for the analysis of the band edges (methods run: r²SCAN+U) used 25 vCPU-minutes.", "A calculation may also rest on runs that weren't added for it."]}}